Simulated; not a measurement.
{"formula": "Ti6FeZn2", "space_group": "P-62m", "property": "magnetic moments under pressure", "method": {"name": "r²SCAN, from cells of slightly less and more volume with the shape and atoms relaxed, at 0 K", "program": "dft", "known_error": "In our tests of r²SCAN on three strongly magnetic metals, the net moment's fall with pressure was within 12% of the measured one in two of them, but three times too small in YFe₂, and in 29 crystals whose d ln m/d ln V was 1 or more, another meta-GGA found no magnetic order in half, and typically differed by a factor of two in the rest."}, "notes": ["The remaining notes are on the crystal's structure and ground state.", "r²SCAN puts the magnetic metals Cr, Fe and Co too low in energy beside many of their compounds, so one that has been made can seem unstable, most of all where that element is among its competing phases.", "r²SCAN can give a metal moments that are too large, or that the real one lacks, and can choose the wrong order."], "caution": "Some of these results are doubtful; see the notes after them.", "values": {"log_moment_slope_with_log_volume": 8.62, "hydrostatic_bulk_modulus_GPa": 108}, "structure": {"cell": {"a": 7.357, "c": 3.04}, "sites": [["Ti", "3f", 0.3898, 0, 0], ["Ti", "3g", 0.747, 0, 0.5], ["Fe", "1a", 0, 0, 0], ["Zn", "2d", "1/3", "2/3", 0.5]], "relaxed_in": "r²SCAN", "starting_structure": "a calculated one from the Alexandria database"}, "ground_state": {"method": "r²SCAN", "program": "dft", "energy_above_hull_meV_per_atom": 83, "magnetic_order": "antiferromagnetic"}, "notes_on_the_results": {"notes": ["With 2% less and more volume (steps of 0.02 in ln V), and the shape and atoms relaxed, in the same magnetic order, the pressure changes by +2.20 and −2.11 GPa, which is a bulk modulus of 108 GPa. Each 1% of volume changes a by 0.27% and c by 0.46%.", "The integral of the spin density's size, which is 0.41 μB per atom, changes by −19.50% when squeezed and by +14.99% when stretched, so d ln m/d ln V is 8.62.", "Its elastic constants didn't settle whether the structure is mechanically stable, and these results are for it with its symmetry kept."]}, "run_times": {"this_property": ["r²SCAN relaxation in a fixed cell, 8 runs (18 atoms, 312 k-points, spin-polarised): from 2.5 min to 6.1 min (both of those: 3 steps) on 16 vCPUs (Intel Xeon), summing to 29 min."]}}